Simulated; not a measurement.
{"formula": "InGa5As4", "space_group": "R3m", "property": "electric field gradients and quadrupole couplings", "method": {"name": "r²SCAN+rVV10", "program": "dft", "known_error": "In our tests on 74 crystals, 83 quadrupole couplings of various elements lay typically 10% from the measured ones, and within 25% four times in five, though small ones can be far off."}, "notes": ["The gradients are for atoms at rest. Vzz is the tensor's principal value of largest size. A coupling is the size of eQVzz/h, for the isotope's tabulated quadrupole moment Q (Stone, IAEA, INDC(NDS)-0833, 2021). A site's number counts its element's sites in the structure's order.", "Spin–orbit coupling is left out, which can move the gradients at and beside In. In our tests it moved some heavy elements' by next to nothing, and Bi's in Bi₂Se₃ by over half."], "caution": "Some of these results are doubtful; see the notes after them.", "values": {"sites": {"In": {"Vzz_1e21_V_per_m2": -29.0, "asymmetry": 0.0, "isotope": "115In", "quadrupole_coupling_size_MHz": 542, "highest_NQR_line_MHz": 90.3}, "Ga1": {"Vzz_1e21_V_per_m2": -1.41, "asymmetry": 0.0, "isotope": "69Ga", "quadrupole_coupling_size_MHz": 5.81, "highest_NQR_line_MHz": 2.91}, "Ga2": {"Vzz_1e21_V_per_m2": -0.98, "asymmetry": 0.0, "isotope": "69Ga", "quadrupole_coupling_size_MHz": 4.05, "highest_NQR_line_MHz": 2.03}, "Ga3": {"Vzz_1e21_V_per_m2": -0.49, "asymmetry": 0.0, "isotope": "69Ga", "quadrupole_coupling_size_MHz": 2.04, "highest_NQR_line_MHz": 1.02}, "Ga4": {"Vzz_1e21_V_per_m2": -11.0, "asymmetry": 0.0, "isotope": "69Ga", "quadrupole_coupling_size_MHz": 45.6, "highest_NQR_line_MHz": 22.8}, "Ga5": {"Vzz_1e21_V_per_m2": -0.6, "asymmetry": 0.0, "isotope": "69Ga", "quadrupole_coupling_size_MHz": 2.46, "highest_NQR_line_MHz": 1.23}, "As1": {"Vzz_1e21_V_per_m2": 1.93, "asymmetry": 0.0, "Vzz_axis": "along c (towards a neighbouring Ga)", "isotope": "75As", "quadrupole_coupling_size_MHz": 14.5, "highest_NQR_line_MHz": 7.25}, "As2": {"Vzz_1e21_V_per_m2": 2.75, "asymmetry": 0.0, "Vzz_axis": "along c (towards a neighbouring Ga)", "isotope": "75As", "quadrupole_coupling_size_MHz": 20.7, "highest_NQR_line_MHz": 10.3}, "As3": {"Vzz_1e21_V_per_m2": 1.57, "asymmetry": 0.0, "Vzz_axis": "along c (towards a neighbouring Ga)", "isotope": "75As", "quadrupole_coupling_size_MHz": 11.8, "highest_NQR_line_MHz": 5.91}, "As4": {"Vzz_1e21_V_per_m2": 2.33, "asymmetry": 0.0, "Vzz_axis": "along c (towards a neighbouring Ga)", "isotope": "75As", "quadrupole_coupling_size_MHz": 17.5, "highest_NQR_line_MHz": 8.75}}}, "structure": {"cell": {"a": 3.966, "c": 51.938}, "sites": [["In", "3a", 0, 0, 0], ["Ga", "3a", 0, 0, 0.0508], ["Ga", "3a", 0, 0, 0.24], ["Ga", "3a", 0, 0, 0.4475], ["Ga", "3a", 0, 0, 0.6363], ["Ga", "3a", 0, 0, 0.8437], ["As", "3a", 0, 0, 0.1931], ["As", "3a", 0, 0, 0.4006], ["As", "3a", 0, 0, 0.5897], ["As", "3a", 0, 0, 0.7968]], "relaxed_in": "r²SCAN+rVV10", "starting_structure": "a calculated one from the Materials Project"}, "ground_state": {"method": "r²SCAN+rVV10", "program": "dft", "energy_above_hull_meV_per_atom": 61, "magnetic_order": "none"}, "notes_on_the_results": {"notes": ["By Löwdin's projections, As1's p orbital along the axis of Vzz holds 1.20 electrons, and the two across it 1.22 each on average; As2's p orbital along the axis of Vzz holds 1.18 electrons, and the two across it 1.21 each on average; As4's p orbital along the axis of Vzz holds 1.19 electrons, and the two across it 1.22 each on average. These counts move charge from anions to cations, so they compare only between sites with like neighbours, and to about 0.03 electron. In our tests an imbalance of under 0.2 electron followed the gradient poorly.", "At In, Ga1, Ga2, Ga3, Ga4 and Ga5, a coarser mesh of k-points may change the gradient by up to a quarter, or by 0.04 × 10²¹ V/m² where it is small."]}, "run_times": {"this_property": ["r²SCAN+rVV10 single point with electric field gradients, 2 runs (10 atoms): 21 s (1,024 k-points) and 42 s (1,936 k-points) on 16 vCPUs (AMD EPYC).", "r²SCAN+rVV10 single point (10 atoms, 400 k-points): 47 s on 4 vCPUs (AMD EPYC).", "Together these used 20 vCPU-minutes."]}}